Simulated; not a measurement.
{"formula": "LaMn2Si2C", "space_group": "P4/mmm", "property": "relaxed structure and formation energy", "method": {"name": "r²SCAN", "program": "dft", "known_error": "On magnetic metals in our tests, it missed measured formation enthalpies by 0.08 eV per atom and volumes by 2% on average. Its competing phases and elements may have used any of our builds. Put on one zero, their energies agreed within 0.13 meV per atom in nine of ten, but about one magnetic run in fifty ended in another state."}, "notes": ["A learned potential took the relaxation's first steps, and DFT finished it. No distortion of lower symmetry was looked for, except any that an order of spins or orbitals brings, so the crystal may be unstable against one.", "The hull is built from a list of measured and predicted phases of these elements, in the same method. Most of those were relaxed by a learned potential and then loosely by DFT, which in a few left the potential's cell as it was.", "In our tests the cohesive energies of 22 transition metals missed by 0.4 eV per atom on average, and a compound carries its elements' errors in proportion.", "The states at the Fermi level are averaged over about 0.1 eV.", "Our list of phases has no other structure of this formula, so none was compared.", "r²SCAN can give a metal moments that are too large, or that the real one lacks, and can choose the wrong order."], "caution": "Some of these results are doubtful; see the notes after them.", "structure": {"cell": {"a": 4.083, "c": 5.447}, "sites": [["La", "1a", 0, 0, 0], ["Mn", "2e", 0, 0.5, 0.5], ["Si", "2h", 0.5, 0.5, 0.2309], ["C", "1b", 0, 0, 0.5]], "relaxed_in": "r²SCAN", "before_relaxation": {"source": "a calculated one from the Alexandria database", "space_group": "P4/mmm", "cell": {"a": 3.947, "c": 5.416}, "sites": [["La", "1a", 0, 0, 0], ["Mn", "2e", 0, 0.5, 0.5], ["Si", "2h", 0.5, 0.5, 0.2385], ["C", "1b", 0, 0, 0.5]]}}, "values": {"formation_energy_eV_per_atom": -0.419, "energy_above_hull_meV_per_atom": 107, "cohesive_energy_eV_per_atom": 4.98, "band_gap_eV": 0.0, "states_at_fermi_level_per_eV_per_atom": 0.46, "unenhanced_sommerfeld_coefficient_mJ_per_K2_per_mol_of_atoms": 1.07, "density_g_per_cm3": 5.8, "volume_Å3_per_atom": 15.13, "magnetic_order": "antiferromagnetic", "kind_of_order_is_decided_in_this_method": true, "net_moment_μB_per_formula_unit": 0.0, "dimensions_of_bonding": 3, "is_polar": false, "nearest_neighbours_Å": {"Mn–C": 2.04, "Mn–Si": 2.51, "La–C": 2.72}, "neighbours": {"La": "2 C at 2.72 Å (180° apart), 8 Si at 3.15 Å and 8 Mn at 3.40 Å", "Mn": "2 C at 2.04 Å (180° apart), 4 Si at 2.51 Å, 4 Mn at 2.89 Å and 4 La at 3.40 Å", "Si": "4 Mn at 2.51 Å, 1 Si at 2.52 Å and 4 La at 3.15 Å [1 more Si at 2.93 Å]", "C": "4 Mn at 2.04 Å and 2 La at 2.72 Å [CMn₄La₂ octahedron]"}, "lowest_mixture_of_other_formulas": [{"formula": "LaMn2Si2", "space_group": "I4/mmm", "share_of_atoms": 0.833, "formation_energy_eV_per_atom": -0.631, "structure_is_from": "the Materials Project"}, {"formula": "C", "share_of_atoms": 0.167}], "energy_above_that_mixture_meV_per_atom": 107}, "notes_on_the_results": {"notes": ["The formation energy is relative to double hcp La, antiferromagnetic δ-Mn (lower in r²SCAN than its usual form), diamond Si and graphite.", "In its magnetic order, a distortion shifts atoms by up to 0.05 Å, which is averaged out in the structure that is given."]}, "run_times": {"relaxation_and_ground_state": ["The learned potential PET-OMat, first guess at the structure, which DFT may not use (6 atoms): 9 s on 4 vCPUs (AMD EPYC).", "r²SCAN single point, 18 runs: from 6 s (6 atoms, 96 k-points, spin-polarised) to 16 s (12 atoms, 180 k-points, spin-polarised, light settings) on 4 vCPUs (AMD EPYC), summing to 3.2 min.", "r²SCAN single point, 8 runs (spin-polarised): from 10 s (24 atoms, 90 k-points, light settings) to 21 s (24 atoms, 288 k-points) on 16 vCPUs (AMD EPYC), summing to 1.8 min.", "r²SCAN relaxation, 5 runs (spin-polarised): from 7 s (6 atoms, 972 k-points, 4 steps) to 25 s (24 atoms, 175 k-points, 7 steps) on 16 vCPUs (AMD EPYC), summing to 77 s.", "r²SCAN relaxation (6 atoms, 400 k-points, 7 steps): 14 s on 4 vCPUs (AMD EPYC).", "r²SCAN single point with band energies (24 atoms, 288 k-points, bands at 70 k-points, spin-polarised): 67 s on 16 vCPUs (AMD EPYC).", "Together these used 81 vCPU-minutes."]}}